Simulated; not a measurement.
{"formula": "BaScBSe4", "space_group": "P2_1/m", "property": "infrared spectrum", "method": {"name": "r²SCAN, from the harmonic vibrations at Γ and the Born charges", "program": "dft", "known_error": "In our tests of r²SCAN on 200 measured infrared and Raman lines of 41 crystals, half of the frequencies were within 1.6% and nine in ten within 7%, soft ones worst, but no intensity was compared with a measurement."}, "notes": ["By symmetry, the optical modes are 13Ag + 8Bg, seen in Raman spectra alone; and 7Au + 11Bu, seen in infrared spectra alone.", "Only a few kinds of bond are examined in naming a mode's motion, so it may also stretch others.", "The lines are at their harmonic, transverse frequencies, and a negative one is imaginary. Stability away from Γ wasn't calculated. Intensities are areas, averaged over directions and for a mole of the formula as it's written. A relative one has the largest as 100, and is null where symmetry forbids the line. Brackets give the direction of the field that is absorbed. Only the main shares of the kinetic energy are given.", "The remaining notes are on the crystal's structure and ground state.", "The gap in r²SCAN is typically 20 to 30% too narrow, by our tests."], "caution": "Some of these results are doubtful; see the notes after them.", "structure": {"cell": {"a": 6.288, "b": 6.702, "c": 8.496, "beta": 108.19}, "sites": [["Ba", "2e", 0.2374, 0.25, 0.4339], ["Sc", "2e", 0.2676, 0.25, 0.9458], ["B", "2e", 0.7139, 0.25, 0.8271], ["Se", "2e", 0.9008, 0.25, 0.6615], ["Se", "2e", 0.9251, 0.25, 0.0651], ["Se", "4f", 0.4979, 0.506, 0.2108]], "relaxed_in": "r²SCAN", "starting_structure": "a calculated one from the Alexandria database"}, "values": {"infrared_active_lines": 18, "strongest_line_cm-1": null, "as_calculated_for_the_unstable_structure": {"strongest_line_cm-1": 532, "its_intensity_km_per_mol": 360, "total_intensity_km_per_mol": 2408, "highest_polar_longitudinal_frequency_cm-1": 604, "lines": [{"frequency_cm-1": -75, "symmetry": "Au (∥ b)", "relative_intensity": 36, "raman_active": false, "kinetic_energy": "Se 79%, Sc 19%", "motion": "turns BSe₄ groups"}, {"frequency_cm-1": 38, "symmetry": "Bg", "relative_intensity": null, "raman_active": true, "kinetic_energy": "Se 51%, Sc 30%, Ba 19%"}, {"frequency_cm-1": 59, "symmetry": "Ag", "relative_intensity": null, "raman_active": true, "kinetic_energy": "Ba 81%, Se 16%"}, {"frequency_cm-1": 64, "symmetry": "Bu (⊥ b)", "relative_intensity": 9, "raman_active": false, "kinetic_energy": "Ba 71%, Se 22%"}, {"frequency_cm-1": 69, "symmetry": "Au (∥ b)", "relative_intensity": 3, "raman_active": false, "kinetic_energy": "Ba 65%, Se 20%"}, {"frequency_cm-1": 74, "symmetry": "Bg", "relative_intensity": null, "raman_active": true, "kinetic_energy": "Se 53%, Ba 45%"}, {"frequency_cm-1": 79, "symmetry": "Ag", "relative_intensity": null, "raman_active": true, "kinetic_energy": "Ba 75%, Se 22%"}, {"frequency_cm-1": 89, "symmetry": "Bg", "relative_intensity": null, "raman_active": true, "kinetic_energy": "Se 74%, Ba 23%", "motion": "shifts BSe₄ groups"}, {"frequency_cm-1": 91, "symmetry": "Ag", "relative_intensity": null, "raman_active": true, "kinetic_energy": "Se 73%, Ba 19%"}, {"frequency_cm-1": 95, "symmetry": "Au (∥ b)", "relative_intensity": 7, "raman_active": false, "kinetic_energy": "Se 93%", "motion": "turns BSe₄ groups"}, {"frequency_cm-1": 100, "symmetry": "Ag", "relative_intensity": null, "raman_active": true, "kinetic_energy": "Se 82%, Sc 16%"}, {"frequency_cm-1": 104, "symmetry": "Bu (⊥ b)", "relative_intensity": 37, "raman_active": false, "kinetic_energy": "Se 57%, Ba 42%"}, {"frequency_cm-1": 112, "symmetry": "Bg", "relative_intensity": null, "raman_active": true, "kinetic_energy": "Se 94%", "motion": "turns BSe₄ groups"}, {"frequency_cm-1": 119, "symmetry": "Bu (⊥ b)", "relative_intensity": 29, "raman_active": false, "kinetic_energy": "Se 70%, Ba 29%", "motion": "turns BSe₄ groups"}, {"frequency_cm-1": 120, "symmetry": "Bg", "relative_intensity": null, "raman_active": true, "kinetic_energy": "Se 60%, Sc 25%"}, {"frequency_cm-1": 124, "symmetry": "Au (∥ b)", "relative_intensity": 2, "raman_active": false, "kinetic_energy": "Se 100%", "motion": "bends BSe₄ groups"}, {"frequency_cm-1": 127, "symmetry": "Ag", "relative_intensity": null, "raman_active": true, "kinetic_energy": "Se 78%, Ba 17%", "motion": "shifts BSe₄ groups"}, {"frequency_cm-1": 131, "symmetry": "Ag", "relative_intensity": null, "raman_active": true, "kinetic_energy": "Se 77%, Sc 20%", "motion": "bends BSe₄ groups"}, {"frequency_cm-1": 147, "symmetry": "Bu (⊥ b)", "relative_intensity": 40, "raman_active": false, "kinetic_energy": "Se 71%, Sc 26%", "motion": "bends BSe₄ groups"}, {"frequency_cm-1": 148, "symmetry": "Au (∥ b)", "relative_intensity": 0, "raman_active": false, "kinetic_energy": "Se 93%", "motion": "bends BSe₄ groups"}, {"frequency_cm-1": 149, "symmetry": "Bg", "relative_intensity": null, "raman_active": true, "kinetic_energy": "Se 99%", "motion": "bends BSe₄ groups"}, {"frequency_cm-1": 164, "symmetry": "Au (∥ b)", "relative_intensity": 82, "raman_active": false, "kinetic_energy": "Sc 51%, Se 47%", "motion": "stretches Sc–Se"}, {"frequency_cm-1": 165, "symmetry": "Bu (⊥ b)", "relative_intensity": 9, "raman_active": false, "kinetic_energy": "Se 87%", "motion": "bends BSe₄ groups"}, {"frequency_cm-1": 171, "symmetry": "Ag", "relative_intensity": null, "raman_active": true, "kinetic_energy": "Se 61%, Sc 37%", "motion": "stretches Sc–Se"}, {"frequency_cm-1": 178, "symmetry": "Bg", "relative_intensity": null, "raman_active": true, "kinetic_energy": "Se 63%, Sc 36%", "motion": "stretches Sc–Se"}, {"frequency_cm-1": 185, "symmetry": "Bu (⊥ b)", "relative_intensity": 22, "raman_active": false, "kinetic_energy": "Se 77%, Sc 22%", "motion": "bends BSe₄ groups"}, {"frequency_cm-1": 186, "symmetry": "Ag", "relative_intensity": null, "raman_active": true, "kinetic_energy": "Se 84%", "motion": "bends BSe₄ groups"}, {"frequency_cm-1": 200, "symmetry": "Ag", "relative_intensity": null, "raman_active": true, "kinetic_energy": "Se 70%, Sc 29%", "motion": "bends BSe₄ groups"}, {"frequency_cm-1": 216, "symmetry": "Bu (⊥ b)", "relative_intensity": 71, "raman_active": false, "kinetic_energy": "Se 61%, Sc 38%", "motion": "bends BSe₄ groups"}, {"frequency_cm-1": 230, "symmetry": "Ag", "relative_intensity": null, "raman_active": true, "kinetic_energy": "Sc 53%, Se 47%", "motion": "stretches Sc–Se"}, {"frequency_cm-1": 237, "symmetry": "Bu (⊥ b)", "relative_intensity": 2, "raman_active": false, "kinetic_energy": "Se 95%", "motion": "stretches B–Se symmetrically"}, {"frequency_cm-1": 239, "symmetry": "Ag", "relative_intensity": null, "raman_active": true, "kinetic_energy": "Se 80%, Sc 19%", "motion": "stretches B–Se symmetrically"}, {"frequency_cm-1": 252, "symmetry": "Bu (⊥ b)", "relative_intensity": 83, "raman_active": false, "kinetic_energy": "Sc 74%, Se 24%", "motion": "stretches Sc–Se"}, {"frequency_cm-1": 527, "symmetry": "Ag", "relative_intensity": null, "raman_active": true, "kinetic_energy": "B 94%", "motion": "stretches B–Se antisymmetrically"}, {"frequency_cm-1": 532, "symmetry": "Bu (⊥ b)", "relative_intensity": 100, "raman_active": false, "kinetic_energy": "B 94%", "motion": "stretches B–Se antisymmetrically"}, {"frequency_cm-1": 546, "symmetry": "Au (∥ b)", "relative_intensity": 62, "raman_active": false, "kinetic_energy": "B 94%", "motion": "stretches B–Se antisymmetrically"}, {"frequency_cm-1": 547, "symmetry": "Bg", "relative_intensity": null, "raman_active": true, "kinetic_energy": "B 94%", "motion": "stretches B–Se antisymmetrically"}, {"frequency_cm-1": 589, "symmetry": "Ag", "relative_intensity": null, "raman_active": true, "kinetic_energy": "B 93%", "motion": "stretches B–Se antisymmetrically"}, {"frequency_cm-1": 593, "symmetry": "Bu (⊥ b)", "relative_intensity": 73, "raman_active": false, "kinetic_energy": "B 93%", "motion": "stretches B–Se antisymmetrically"}]}}, "ground_state": {"method": "r²SCAN", "program": "dft", "energy_above_hull_meV_per_atom": 85, "magnetic_order": "none"}, "notes_on_the_results": {"notes": ["The second strongest line, at 252 cm⁻¹, is 83% as strong as the strongest, so a small error could make them change places. No line or strength counts as a value, since the structure is unstable.", "The Born charges, as means over directions and each element's atoms, are 3.08 for Ba, 3.61 for Sc, 1.52 for B and −2.05 for Se. A line's dipole needn't follow from the mean Born charges, since their principal values run from 2.50 to 4.14 for Ba, from 2.58 to 4.58 for Sc, from 1.23 to 1.95 for B and from −2.85 to −1.50 for Se.", "An imaginary frequency means that in r²SCAN the crystal would distort along that vibration. Moving the atoms along the vibration at 75i cm⁻¹ would lower the space group to P2_1."]}, "run_times": {"this_property": ["r²SCAN DFPT Γ-point phonons, permittivity and Born charges with their ground state (14 atoms, 72 k-points, further k-points of its own for the field's response): 59 s on 16 vCPUs (AMD EPYC)."]}}